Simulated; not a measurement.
{"formula": "C15H12N2O", "space_group": "P-1", "property": "effective masses", "method": {"name": "r²SCAN+rVV10 without spin–orbit coupling or phonons, as the bare bands' conductivity masses, averaged over each edge's carriers at 300 K", "program": "The DFT code and BoltzTraP2 26.3.1"}, "notes": ["A carrier's mass is the harmonic mean over directions.", "The distance to the next band is the least at one k-point, among the states within 0.1 eV of the edge.", "Values are capped at 50 mₑ. A heavier mass is only rough, and the interpolation's noise can make it far too light.", "Coordinates of k are in the reciprocal axes of the conventional cell.", "The remaining notes are on the crystal's structure and ground state.", "In a crystal of molecules, the gap in r²SCAN+rVV10 was typically 35 to 45% narrower than by G₀W₀ in our tests."], "caution": "Some of these results are doubtful; see the notes after them.", "values": {"electron_mass_mₑ": 5.1, "electron_masses_by_direction_mₑ": {"along a": 1.7, "at 9° from c": "over 50", "at 2° from the normal to the ac plane": "over 50"}, "electron_density_of_states_mass_mₑ": 6.9, "effective_density_of_conduction_states_at_300_K_per_cm3": 4.5e+20, "conduction_bottom_at": "zone-boundary point k = (0.5, 0.5, 0.5)", "distance_to_the_next_conduction_band_eV": 0.23, "hole_mass_mₑ": 11, "hole_masses_by_direction_mₑ": {"at 13° from c": 6.5, "at 33° from [11−1]": 11, "at 19° from [1−10]": 29}, "hole_density_of_states_mass_mₑ": 11, "effective_density_of_valence_states_at_300_K_per_cm3": 9e+20, "valence_top_at": "zone-boundary point k = (0, 0.5, 0)", "distance_to_the_next_valence_band_eV": 0.06}, "structure": {"cell": {"a": 5.172, "b": 9.121, "c": 12.584, "alpha": 74.31, "beta": 81.65, "gamma": 88.85}, "sites": [["C", "2i", 0.0171, 0.4958, 0.3274], ["C", "2i", 0.0389, 0.6884, 0.7749], ["C", "2i", 0.0999, 0.4304, 0.2391], ["C", "2i", 0.1457, 0.9342, 0.1806], ["C", "2i", 0.2041, 0.8673, 0.0933], ["C", "2i", 0.2035, 0.5596, 0.598], ["C", "2i", 0.2652, 0.7474, 0.6998], ["C", "2i", 0.3063, 0.9063, 0.2628], ["C", "2i", 0.3084, 0.1487, 0.4501], ["C", "2i", 0.3474, 0.6823, 0.6099], ["C", "2i", 0.3924, 0.0856, 0.3589], ["C", "2i", 0.4189, 0.7735, 0.0874], ["C", "2i", 0.4289, 0.2555, 0.8266], ["C", "2i", 0.4804, 0.7046, 0.9915], ["C", "2i", 0.4833, 0.1897, 0.7385], ["H", "2i", -0.0234, 0.7397, 0.8424], ["H", "2i", -0.0249, 1.004, 0.1871], ["H", "2i", 0.1289, 0.5902, 0.336], ["H", "2i", 0.0785, 0.8869, 0.029], ["H", "2i", 0.1345, 0.103, 0.5086], ["H", "2i", 0.2764, 0.474, 0.1822], ["H", "2i", 0.2708, 0.5096, 0.5302], ["H", "2i", 0.2644, 0.331, 0.8281], ["H", "2i", 0.316, 0.6354, 0.985], ["H", "2i", 0.3497, 0.3682, 0.9992], ["H", "2i", 0.3669, 0.2137, 0.671], ["H", "2i", 0.4814, 0.2072, 0.0877], ["O", "2i", 0.2395, 0.9711, 0.352], ["N", "2i", 0.4012, 0.8657, 0.7139], ["N", "2i", 0.4351, 0.262, 0.4648]], "relaxed_in": "r²SCAN+rVV10", "starting_structure": "a measured one from the Crystallography Open Database"}, "ground_state": {"method": "r²SCAN+rVV10", "program": "dft", "energy_above_hull_meV_per_atom": 209, "magnetic_order": "none"}, "notes_on_the_results": {"notes": ["Electrons, whose edge lies at the zone-boundary point k = (0.5, 0.5, 0.5): 1.74 mₑ along a, 130 at 9° from c and 760 at 2° from the normal to the ac plane, with a harmonic mean of 5.14. Their density-of-states mass, with all bands and valleys, is 6.86 mₑ. At the edge's own wavevector, the next band lies 0.28 eV higher. Among the states within 0.1 eV of the edge, that vertical distance falls to about 0.23 eV.", "HSE06 puts the conduction bottom at zone-boundary point k = (0.5, 0, 0), so the electrons' masses may differ from these.", "HSE06 puts the valence top at zone-boundary point k = (0.5, 0, 0), so the holes' masses may differ from these."], "on_the_method": {"known_error": "We have no test on crystals of molecules or on bands as narrow as its electrons' and holes', whose masses depend strongly on the functional, and whose real carriers often hop as small polarons."}}, "run_times": {"this_property": ["r²SCAN+rVV10 single point with band energies, 6 runs (60 atoms, 20 k-points): from 8 s (bands at 2 k-points) to 87 s (bands at 320 k-points) on 16 vCPUs, summing to 3.4 min.", "BoltzTraP2, band interpolation and Boltzmann transport (60 atoms, 8 bands, 388 irreducible k-points): 6 s on 4 vCPUs (AMD EPYC).", "Together these used 55 vCPU-minutes."]}}